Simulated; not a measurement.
{"formula": "NaSrP", "space_group": "P-62m", "property": "band gap under pressure", "method": {"name": "r²SCAN+rVV10, from cells of slightly less and more volume with the shape and atoms relaxed, at 0 K", "program": "dft", "known_error": "In our tests of r²SCAN on nine mostly stiff crystals without moments, the gap's dE/d ln V was on average 1.0 eV from the measured one and its dE/dP 7 meV per GPa, though a soft crystal's error per GPa can be many times that."}, "notes": ["The remaining notes are on the crystal's structure and ground state.", "The gap in r²SCAN+rVV10 is typically 20 to 30% too narrow, by our tests."], "caution": "Some of these results are doubtful; see the notes after them.", "values": {"gap_slope_with_pressure_meV_per_GPa": null, "gap_slope_with_log_volume_eV": null, "least_direct_gap_slope_with_log_volume_eV": null, "hydrostatic_bulk_modulus_GPa": 42.2}, "structure": {"cell": {"a": 7.631, "c": 4.47}, "sites": [["Na", "3f", 0.2417, 0, 0], ["Sr", "3g", 0.5848, 0, 0.5], ["P", "1b", 0, 0, 0.5], ["P", "2c", "1/3", "2/3", 0]], "relaxed_in": "r²SCAN+rVV10", "starting_structure": "a calculated one from the Materials Project"}, "ground_state": {"method": "r²SCAN+rVV10", "program": "dft", "energy_above_hull_meV_per_atom": 0, "band_gap_eV": 1.75, "magnetic_order": "none"}, "notes_on_the_results": {"notes": ["With 2% less and more volume (steps of 0.02 in ln V), and the shape and atoms relaxed, the pressure changes by +0.88 and −0.81 GPa, which is a bulk modulus of 42.2 GPa. Each 1% of volume changes a by 0.36% and c by 0.28%.", "The r²SCAN+rVV10 gap changes by −5 meV when squeezed and by −18 meV when stretched. Those make no single slope. The squeezed side alone gives a dE/d ln V of 0.26 eV and the stretched side −0.90, and neither counts as a result.", "The least direct gap changes by −5 meV when squeezed and by −18 meV when stretched. Those make no single slope. The squeezed side alone gives a dE/d ln V of 0.26 eV and the stretched side −0.90, and neither counts as a result."]}, "run_times": {"this_property": ["r²SCAN+rVV10 relaxation in a fixed cell, 5 runs (9 atoms, 225 k-points): from 7 s (1 step) to 12 s (3 steps) on 16 vCPUs (AMD EPYC), summing to 44 s.", "r²SCAN+rVV10 single point with band energies, 3 runs (9 atoms, 45 k-points, bands at 32 k-points): 18 to 20 s each on 4 vCPUs (AMD EPYC), summing to 57 s.", "Together these used 16 vCPU-minutes."]}}